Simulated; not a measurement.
{"material": "amorphous Al₃O₃N", "defect": "La in place of Al", "method": "These results are calculated by density functional theory, in the hybrid HSE06 unless a key names another functional. The film is modelled by 6 periodic cells, with no surface, which were chosen from 12 for a low energy and a wide gap. First the learned potential PET-MAD-S 1.6 quenched them from the melt at about 60 K/ps, with springs to keep hot anions from pairing. r²SCAN then aged each by keeping whichever of over 100 local disturbances lowered it, and r²SCAN+rVV10 relaxed it to zero stress. Plain r²SCAN then relaxed its atoms once more. Each site is a random Al atom of a cell. The film only relaxes about the defect, and isn't melted or annealed with it, so an impurity that was there during growth may be bonded otherwise. Our plane-wave PAW DFT code relaxed each charge at fixed volume and spin, first in r²SCAN (500 eV) from distorted starts and from the neighbouring charges' structures, and then in HSE06 (450 eV) from the best of those, at the k-point (¼, ¼, ¼), with Γ too for the band edges. Spin–orbit coupling and zero-point motion are left out. Charged cells have Kumagai and Oba's correction, and vertical levels that of Gake et al., both in our own code, with the film's dielectric constants from perturbation theory in r²SCAN, at Γ in one to three of its cells.", "known_error": "In our tests, mostly on vacancies, H and main-group guests in oxides and nitrides, a site's thermodynamic level in HSE06 moved by 0.05 eV in VASP at the same structures (root mean square), by 0.2 in a cell four times as large, and by 0.2 with 60% more starts, which moved a mean of six sites by 0.1. Most hardly moved, and a few by 1 eV or more. Those starts moved HSE06's vertical levels by 0.4 eV, and formation energies in both HSE06 and r²SCAN by 0.2, apart from two sites in Si₃N₄. Where we compared them, HSE06's gaps of such cells lay from about 1.5 eV under measured ones (SiO₂ and AlN) to about 1 over (Nb₂O₅), so whether a level near an edge is in a real film's gap isn't settled.", "check_against_measurements": "We found no measured level of an identified defect in an amorphous nitride. In HSE06, eleven vertical levels in amorphous oxides were 0.9 eV from measured absorption, photoemission and detrapping energies (root mean square), which misses our bar of 0.6, though an absorption also has the attraction that these leave out. The error in a change was 1.2 eV, against 2.1 for predicting none. HSE06's thermodynamic levels in two silicate glasses failed against redox potentials in melts: under 80% of pairs were in order, and changes were worse than predicting none. A melt compensates each charge and these cells don't, and the errors follow the defect's charge, by about 1 eV for each unit.", "definitions": "A level is the Fermi level at which two relaxed charges are equal in energy, whatever barrier lies between them. A vertical level keeps the atoms of its first charge, and has no attraction between electron and hole. Each method's edges are its own highest filled and lowest empty levels of the same cell with nothing added. They can be tail states, and they and the film's own traps can lie on the miscoordinated atoms that a fast quench leaves. U is the level at which a charge gains an electron less that at which it loses one. It is given only at sites where every carrier is on or beside the defect, and the spin on the La changes in both steps with no bond between anions made or broken, so its mean needn't be the difference of the mean levels. A carrier counts as spread if under about half of it lies in a sphere of 15 atoms' volume. So small a cell can't hold a shallow, hydrogen-like state. A state with no unpaired electron is spin-restricted. Each method has its own state of each charge, which is the lowest that it found, except that one with a spread carrier has to be 0.7 eV lower to count, and one with a carrier trapped elsewhere 0.5 eV. Charges that weren't tried can be lower, as the film itself can trap further carriers. A bond is any contact within 0.45 Å of the covalent radii's sum that no third atom bridges at over 80°. Formation energies have the Fermi level at the method's own valence edge, and exchange atoms with double hcp La and fcc Al. They leave out what the glass itself gained, where undoing the defect shows a gain. If the La held all the change, its formal valence would be the charge plus 3.", "charges_tried": ["+1", "0", "−1"], "sites": 6, "levels": [{"charges": "+1/0", "above_valence_edge_in_hse06_ev": {"mean": 0.86, "standard_deviation": 0.4, "sites": 6}, "below_conduction_edge_in_hse06_ev": {"mean": 3.71, "standard_deviation": 0.37, "sites": 6}, "above_valence_edge_by_site_in_hse06_ev": [0.69, 1.59, 0.82, 1.03, 0.5, 0.56], "above_valence_edge_where_all_carriers_are_on_or_beside_the_defect_in_hse06_ev": {"mean": 0.74, "standard_deviation": 0.27, "sites": 3}, "above_valence_edge_in_r2scan_ev": {"mean": 0.29, "standard_deviation": 0.39, "sites": 6}, "notes_on_hse06": ["At 3 of the 6 sites the spin changes on the atoms beside the La, and hardly on the La itself.", "At 3 of the 6 sites a carrier lies mainly on the film's atoms beyond the defect's first neighbours at charge +1, in a trap that the film has anyway or that the defect made."]}, {"charges": "0/−1", "above_valence_edge_in_hse06_ev": {"mean": 4.6, "standard_deviation": 0.58, "sites": 6}, "below_conduction_edge_in_hse06_ev": {"mean": -0.03, "standard_deviation": 0.4, "sites": 6}, "above_valence_edge_by_site_in_hse06_ev": [4.68, 5.3, 4.95, 3.98, 4.84, 3.83], "above_valence_edge_where_all_carriers_are_on_or_beside_the_defect_in_hse06_ev": {"mean": 4.99, "standard_deviation": 0.44, "sites": 2}, "above_valence_edge_in_r2scan_ev": {"mean": 3.84, "standard_deviation": 0.54, "sites": 6}, "notes_on_hse06": ["At 4 of the 6 sites it lies above the conduction edge, so charge −1 is at best metastable.", "At 4 of the 6 sites a carrier lies mainly on the film's atoms beyond the defect's first neighbours at charge −1, in a trap that the film has anyway or that the defect made."]}], "vertical_levels": [{"from_charge": "+1", "to_charge": "0", "above_valence_edge_in_hse06_ev": {"mean": 2.25, "standard_deviation": 0.56, "sites": 3}, "below_conduction_edge_in_hse06_ev": {"mean": 2.35, "standard_deviation": 0.61, "sites": 3}, "above_valence_edge_by_site_in_hse06_ev": [1.64, null, null, 2.76, 2.34, null], "notes_on_hse06": ["At 3 of the 6 sites there is no value, as a carrier lay away from the defect, the orbital nearest the gap wasn't the defect's, the changed state wasn't found on it, or a calculation failed. The mean leaves such sites out."]}, {"from_charge": "0", "to_charge": "+1", "above_valence_edge_in_hse06_ev": {"mean": -0.24, "standard_deviation": 0.07, "sites": 2}, "below_conduction_edge_in_hse06_ev": {"mean": 4.87, "standard_deviation": 0.03, "sites": 2}, "above_valence_edge_by_site_in_hse06_ev": [-0.19, null, null, -0.29, null, null], "notes_on_hse06": ["At 2 of the 6 sites it lies within the valence band.", "At 4 of the 6 sites there is no value, as a carrier lay away from the defect, the orbital nearest the gap wasn't the defect's, the changed state wasn't found on it, or a calculation failed. The mean leaves such sites out."]}, {"from_charge": "0", "to_charge": "−1", "above_valence_edge_in_hse06_ev": {"mean": 5.43, "sites": 1}, "below_conduction_edge_in_hse06_ev": {"mean": -0.77, "sites": 1}, "above_valence_edge_by_site_in_hse06_ev": [5.43, null, null, null, null, null], "notes_on_hse06": ["At 1 of the 6 sites it lies within the conduction band.", "At 5 of the 6 sites there is no value, as a carrier lay away from the defect, the orbital nearest the gap wasn't the defect's, the changed state wasn't found on it, or a calculation failed. The mean leaves such sites out."]}, {"from_charge": "−1", "to_charge": "0", "above_valence_edge_in_hse06_ev": {"mean": 3.72, "standard_deviation": 0.13, "sites": 2}, "below_conduction_edge_in_hse06_ev": {"mean": 1.0, "standard_deviation": 0.2, "sites": 2}, "above_valence_edge_by_site_in_hse06_ev": [3.81, 3.62, null, null, null, null], "notes_on_hse06": ["At 4 of the 6 sites there is no value, as a carrier lay away from the defect, the orbital nearest the gap wasn't the defect's, the changed state wasn't found on it, or a calculation failed. The mean leaves such sites out."]}], "states_in_hse06": [{"charge": "+1", "sites_by_where_its_carriers_lie": {"on or beside the defect": 3, "some trapped elsewhere in the film": 3}, "sites_where_it_is_the_lowest_of_the_charges_tried_somewhere_in_the_gap": 6, "sites_by_unpaired_electrons": {"1": 6}, "sites_by_element_with_most_spin": {"N": 6}, "the_guests_spin_and_bonds_are_of": "the 3 of these sites with no carrier elsewhere", "spin_on_the_added_La_where_the_state_has_unpaired_electrons": {"mean": 0.05, "standard_deviation": 0.05, "sites": 3}, "bonds_of_the_added_La": {"O": {"mean_number": 5.3, "mean_length_angstrom": 2.51}, "N": {"mean_number": 2.0, "mean_length_angstrom": 2.57}}, "formation_energy_in_r2scan_ev": {"mean": 0.25, "standard_deviation": 0.87, "sites": 6}}, {"charge": "0", "sites_where_it_is_the_lowest_of_the_charges_tried_somewhere_in_the_gap": 6, "sites_by_unpaired_electrons": {"0": 6}, "bonds_of_the_added_La": {"O": {"mean_number": 5.8, "mean_length_angstrom": 2.54}, "N": {"mean_number": 1.7, "mean_length_angstrom": 2.55}}, "formation_energy_in_r2scan_ev": {"mean": 0.55, "standard_deviation": 0.86, "sites": 6}}, {"charge": "−1", "sites_by_where_its_carriers_lie": {"some trapped elsewhere in the film": 4, "on or beside the defect": 2}, "sites_where_it_is_the_lowest_of_the_charges_tried_somewhere_in_the_gap": 2, "sites_by_unpaired_electrons": {"1": 6}, "sites_by_element_with_most_spin": {"Al": 5, "La": 1}, "the_guests_spin_and_bonds_are_of": "the 2 of these sites with no carrier elsewhere", "spin_on_the_added_La_where_the_state_has_unpaired_electrons": {"mean": 0.29, "standard_deviation": 0.11, "sites": 2}, "bonds_of_the_added_La": {"O": {"mean_number": 5.0, "mean_length_angstrom": 2.6}, "N": {"mean_number": 2.5, "mean_length_angstrom": 2.59}, "Al": {"mean_number": 0.5, "mean_length_angstrom": 2.93}}, "formation_energy_in_r2scan_ev": {"mean": 4.39, "standard_deviation": 1.05, "sites": 6}}], "film": {"cells": 6, "atoms_in_a_cell": {"Al": 48, "N": 16, "O": 48}, "atoms_of_all_its_cells_by_number_of_bonds_in_r2scan": {"Al": {"4": 186, "5": 93, "6": 9}, "N": {"3": 4, "4": 92}, "O": {"2": 8, "3": 255, "4": 25}}, "density_in_r2scan_rvv10_g_per_cm3": 3.16, "static_dielectric_constant_in_r2scan": 9.03, "electronic_dielectric_constant_in_r2scan": 3.19, "gap_in_hse06_ev": 4.57, "gap_in_r2scan_ev": 3.68, "cells_found_to_trap_one_hole_stably_with_nothing_added_in_hse06": "6 of 6", "level_of_that_hole_above_valence_edge_in_hse06_ev": {"mean": 0.97, "standard_deviation": 0.38, "sites": 6}, "cells_found_to_trap_one_electron_stably_with_nothing_added_in_hse06": "0 of 6"}, "run_times": ["a batch of r²SCAN relaxations in our DFT code, 75 runs (112 atoms): 11 to 571 s each on 16 vCPUs (AMD EPYC).", "a batch of r²SCAN single points in our DFT code, 6 runs (112 atoms): 9 to 14 s each on 16 vCPUs (AMD EPYC).", "a batch of HSE06 relaxations in our DFT code, 34 runs (112 atoms): 53 to 1,027 s each on 16 vCPUs (AMD EPYC).", "a batch of HSE06 single points in our DFT code, 10 runs (112 atoms): 21 to 382 s each on 16 vCPUs (AMD EPYC)."]}